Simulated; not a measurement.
{"formula": "Li2FeRh3O8", "space_group": "R-3m", "property": "optical response and colour of a metal", "method": {"name": "r²SCAN+U (U = 2.5 eV on Fe)", "program": "dft", "known_error": "In our tests on 21 metals, its reflectance near 633 nm missed the measured one by 4 percentage points in the median, but by 19 to 28 in copper, TiN and AuAl₂, and in an earlier test by 38 in VN."}, "notes": ["The spectrum is that of independent particles, without local fields or spin–orbit coupling. The free electrons' damping isn't calculated, but taken as 0.1 eV. The transitions between bands are smeared by 0.1 eV, and their lifetimes, which would smooth peaks and dips, are left out.", "A reflectance is a flat surface's at normal incidence, and the colour is that of its mirror reflection in daylight. They and ε are means over polarisations. The film is free-standing and has that mean ε, and the sunlight is AM1.5G. The sphere is far smaller than the wavelength, and a value for a range is a mean over photon energy.", "These are the figures of the magnetic order that is given, and can change much with that order. The plasma energy and colour can be far off if the moments are false.", "The lowest plasmon is taken as the first energy at which ε₁ rises through zero with an ε₂ under 2, or under 5 if that zero is sharp. The strongest peak of energy loss can lie far higher.", "The remaining notes are on the crystal's structure and ground state.", "r²SCAN+U can choose the wrong magnetic order, or give one to a crystal that really has none."], "caution": "The crystal's structure or ground state is in some doubt; see the notes after the results.", "structure": {"cell": {"a": 6.062, "c": 14.3}, "sites": [["Li", "6c", 0, 0, 0.3812], ["Fe", "3a", 0, 0, 0], ["Rh", "9d", 0.5, 0, 0.5], ["O", "6c", 0, 0, 0.2363], ["O", "18h", 0.1516, 0.8484, 0.089]], "relaxed_in": "r²SCAN+U (U = 2.5 eV on Fe)", "starting_structure": "a guess, made by putting other elements into another crystal's structure, and relaxing or resizing it with learned potentials"}, "values": {"unscreened_plasma_energy_of_free_electrons_eV": 0.95, "least_unscreened_plasma_energy_over_polarisations_eV": 0.66, "polarisation_of_plasmon_and_onset": "across c", "lowest_plasmon_eV": 1.29, "interband_onset_eV": null, "width_of_clear_window_above_plasmon_eV": 1.13, "reflectance_percent": {"450 nm": 23, "550 nm": 20, "633 nm": 18, "650 nm": 18}, "permittivity_at_633_nm": {"ε1": 6.3, "ε2": 0.5}, "interband_ε2": {"0.5 eV": 12, "0.75 eV": 7.7, "1 eV": 4.5, "1.25 eV": 0.99, "1.5 eV": 0.14, "2 eV": 0.74, "3 eV": 2.5, "5 eV": 4.3}, "colour_CIELAB": {"L*": 52, "a*": -1, "b*": -5, "C*": 5}, "sunlight_absorbed_by_an_opaque_piece_percent": 78, "daylight_through_a_10_nm_film_percent": 81, "width_of_hyperbolic_range_eV": 0.0, "absorption_of_a_small_sphere_in_water_um2_per_um3": {"400 to 700 nm": 3.5, "700 to 1350 nm": 6.9}, "mean_interband_ε2_from_800_to_2500_nm": 4.5}, "ground_state": {"method": "r²SCAN+U", "program": "dft", "energy_above_hull_meV_per_atom": 32, "magnetic_order": "ferromagnetic"}, "notes_on_the_results": {"notes": ["The free electrons' plasma energy is 0.95 eV (1.1 across c and 0.7 along c). The plasmon is given for light polarised across c, where the crystal conducts best. With the transitions between bands, the lowest plasmon lies at 1.29 eV, where that polarisation's ε₁ rises through zero and ε₂, with the free electrons' part, is 0.80. By axis, the lowest plasmons are: 1.29 eV across c and none under 8 eV (a zero at 0.34 eV is too damped) along c.", "Up to 8 eV, the mean ε₂ of the transitions between bands has local peaks of 5.8 at 3.5 eV and 11 at 6.0 eV. For light polarised across c, the ε₂ of the transitions between bands is already over 1 at 0.3 eV, the lowest energy that is looked at, so no onset is given. But it falls under 1 higher up. Counting only energies below 5 eV, it stays there longest from 1.28 eV, and that stretch ends at 2.42 eV. It stays under 1 from the plasmon up to 2.42 eV, which is a clear window of 1.13 eV.", "At 633 nm, depending on the polarisation, it reflects 16% across c and 24% along c, a contrast of 8 points.", "Between 0.5 and 5 eV, a small sphere of it in water absorbs with its most prominent peak at 1.20 eV, where its cross-section for each volume is 23 μm² per μm³ and ε is −1.7 + 2.4i for the polarisation that absorbs most. The sphere's plasmon needs ε₁ near −3.5 and a small ε₂.", "From 0.34 eV to 1.29 eV, ε₁ is negative for one polarisation and positive for another, and that is the widest of several such stretches. But to count as hyperbolic it has to be larger in size than ε₂ in both, and no such range is 0.05 eV wide. Within that stretch it comes nearest at 1.20 eV, where ε is −1.7 + 2.4i across c and 4.3 + 0.52i along c.", "The remaining notes are on the crystal's structure and ground state.", "The ground state's Fermi level lies about 0.7 eV below a gap of about 1.3 eV, with 2 holes between them for every 14 atoms.", "The crystal comes out as a metal with its U, which suits insulators: a U favours moments, and an order of charges or orbitals that would open a gap can be missed.", "The ground state leaves out spin–orbit coupling, which is strong on Rh, and can change or remove the moments, and with them the order and any gap."]}, "run_times": {"this_property": ["r²SCAN+U single point with independent-particle optics (14 atoms, 676 k-points, 338-point k-mesh for the optics, 135 bands, k·p interpolation between the k-points, spin-polarised): 61 s on 16 vCPUs (Intel Xeon)."]}}